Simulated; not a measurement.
{"formula": "CuZn", "space_group": "Pm-3m", "property": "relaxed structure and ground state", "method": {"name": "r²SCAN", "program": "dft", "in_general": "The crystal is relaxed with density functional theory in a plane-wave PAW code, using r²SCAN, a meta-GGA functional, with spin. DFT starts from a learned potential's guess (PET-MAD or PET-OMat) where that lies near the starting structure, and from the starting structure too where the guess goes far. A few collinear magnetic orders are tried wherever a moment survives, and the relaxation keeps the starting symmetry unless such an order lowers it. All this is at 0 K, for perfectly ordered crystals, without zero-point energy, spin–orbit coupling, a Hubbard U or long-range dispersion forces."}, "structure": {"cell": {"a": 2.919}, "sites": [["Cu", "1a", 0, 0, 0], ["Zn", "1b", 0.5, 0.5, 0.5]], "relaxed_in": "r²SCAN", "starting_structure": "a measured one from the Crystallography Open Database", "before_relaxation": {"space_group": "Pm-3m", "cell": {"a": 2.945}, "sites": [["Cu", "1a", 0, 0, 0], ["Zn", "1b", 0.5, 0.5, 0.5]]}}, "values": {"volume_Å3_per_atom": 12.43, "density_g_per_cm3": 8.61, "formation_energy_eV_per_atom": -0.108, "cohesive_energy_eV_per_atom": 2.79, "band_gap_eV": 0.0, "magnetic_order": "none"}, "measured": ["Measured at an unlisted temperature: a = 2.945 Å (Wyckoff, Crystal Structures, volume 1, 1963; COD 9008814). The relaxed volume is 2.6% smaller."], "notes_on_the_results": {"notes": ["Relaxed CuZn: space group Pm-3m, 2 atoms in the primitive cell, 12.43 Å³ per atom, 8.61 g/cm³", "Neighbours: Cu has 8 Zn at 2.53 Å and 6 Cu at 2.92 Å. Zn has 8 Cu at 2.53 Å and 6 Zn at 2.92 Å.", "Formation energy: −0.108 eV per atom, from fcc Cu (space group Fm-3m) and hcp Zn (space group P6_3/mmc).", "Magnetism: no moments. No lower state came from starting with parallel spins.", "Band gap (r²SCAN): none, so it is a metal. The density of states at the Fermi level, averaged over about 0.1 eV, is 0.23 per eV per atom."]}, "run_times": {"this_calculation": ["r²SCAN single point, 4 runs (2 atoms): from 1 s (2,000 k-points, light settings) to 8 s (2,000 k-points, spin-polarised, light settings) on 4 vCPUs, summing to 20 s.", "r²SCAN relaxation, 2 runs (2 atoms, 4 steps): 6 s (3,456 k-points) and 10 s (8,788 k-points) on 4 vCPUs (AMD EPYC).", "r²SCAN single point with band energies (2 atoms, 2,048 k-points, bands at 288 k-points): 6 s on 4 vCPUs (Intel Xeon).", "Together these used 2.8 vCPU-minutes."]}}